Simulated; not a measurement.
{"formula": "LaAuGa4", "space_group": "P2_1/m", "property": "plasma frequency and Fermi velocity", "method": {"name": "r²SCAN", "program": "The DFT code and BoltzTraP2 26.3.1", "known_error": "In our tests on 28 metals, its plasma frequencies missed the measured ones by 13% in the median and were mostly too high, most of all in the magnets Fe and FeSn, at 1.7 and 2.6 times the measured."}, "notes": ["BoltzTraP2 interpolated the bands from 5016 irreducible k-points. The sums over the Fermi surface are at 300 K, without spin–orbit coupling. The plasma frequency is Drude's, unscreened. All electrons are taken to have one mean free path λ, which isn't calculated. Correlations that make electrons heavier are left out."], "values": {"plasma_frequency_eV": 4.47, "rms_fermi_velocity_1e5_m_per_s": 6.58, "resistivity_times_mean_free_path_1e-16_ohm_m2": 17.9, "lowest_plasma_frequency_eV": 4.15, "highest_plasma_frequency_eV": 4.65, "resistivity_times_mean_free_path_along_best_axis_1e-16_ohm_m2": 16.7, "resistivity_times_mean_free_path_along_worst_axis_1e-16_ohm_m2": 20.5}, "structure": {"cell": {"a": 4.375, "b": 6.814, "c": 8.4, "beta": 105.21}, "sites": [["La", "2e", 0.3854, 0.25, 0.7702], ["Au", "2e", 0.7205, 0.25, 0.4428], ["Ga", "2a", 0, 0, 0], ["Ga", "2e", 0.5621, 0.25, 0.131], ["Ga", "4f", 0.1755, 0.0504, 0.3525]], "relaxed_in": "r²SCAN", "starting_structure": "a calculated one from the Alexandria database"}, "ground_state": {"method": "r²SCAN", "program": "dft", "energy_above_hull_meV_per_atom": 109, "magnetic_order": "none"}, "notes_on_the_results": {"notes": ["The plasma frequency is 4.65 eV along b, 4.58 along a and 4.15 normal to the ab plane, with a root mean square of 4.47. On their own k-mesh, these sums have 0.36 states per eV and atom at the Fermi level.", "The resistivity times λ is 16.7 × 10⁻¹⁶ Ω m² along a, 16.9 along b and 20.5 normal to the ab plane, with a harmonic mean of 17.9.", "The remaining notes are on the crystal's structure and ground state.", "The crystal's structure is within 0.1 Å of space group Cmcm."]}, "run_times": {"this_property": ["r²SCAN single point with band energies, 12 runs (12 atoms, 192 k-points): from 30 s (bands at 261 k-points) to 3.4 min (bands at 1,672 k-points) on 16 vCPUs, summing to 13 min.", "BoltzTraP2, band interpolation and Boltzmann transport, 4 runs (12 atoms): from 4 s (6 bands, 102 irreducible k-points) to 16 s (7 bands, 1,812 irreducible k-points) on 4 vCPUs (AMD EPYC), summing to 37 s.", "BoltzTraP2, band interpolation and Boltzmann transport (12 atoms, 7 bands, 5,016 irreducible k-points): 72 s on 32 vCPUs (AMD EPYC).", "Together these used 4.1 vCPU-hours."]}}